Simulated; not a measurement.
{"formula": "Co5AuS8", "space_group": "F-43m", "property": "optical response and colour of a metal", "method": {"name": "r²SCAN", "program": "dft", "known_error": "In our tests on 21 metals, its reflectance near 633 nm missed the measured one by 4 percentage points in the median, but by 19 to 28 in copper, TiN and AuAl₂, and in an earlier test by 38 in VN."}, "notes": ["The spectrum is that of independent particles, without local fields or spin–orbit coupling. The free electrons' damping isn't calculated, but taken as 0.1 eV. The transitions between bands are smeared by 0.1 eV, and their lifetimes, which would smooth peaks and dips, are left out.", "A reflectance is a flat surface's at normal incidence, and the colour is that of its mirror reflection in daylight. They and ε are means over polarisations. The film is free-standing and has that mean ε, and the sunlight is AM1.5G. The sphere is far smaller than the wavelength, and a value for a range is a mean over photon energy.", "These are the figures of the magnetic order that is given, and can change much with that order. The plasma energy and colour can be far off if the moments are false.", "The lowest plasmon is taken as the first energy at which ε₁ rises through zero with an ε₂ under 2, or under 5 if that zero is sharp. The strongest peak of energy loss can lie far higher. Over 8 eV ε₁ often grazes zero, so the plasmon can be many eV wide, and another zero could have counted. Its energy hasn't been tested against measurement.", "The remaining notes are on the crystal's structure and ground state.", "Without a U, r²SCAN can turn an insulating sulfide or selenide with moments into a metal, as r²SCAN did GaV₄S₈ in our tests, though most such metals had no gap in HSE06 either.", "r²SCAN can give a metal moments that are too large, or that the real one lacks, and can choose the wrong order."], "caution": "The crystal's structure or ground state is in some doubt; see the notes after the results.", "structure": {"cell": {"a": 9.559}, "sites": [["Au", "4a", 0, 0, 0], ["Co", "4c", 0.25, 0.25, 0.25], ["Co", "16e", 0.6257, 0.6257, 0.6257], ["S", "16e", 0.3865, 0.3865, 0.3865], ["S", "16e", 0.8572, 0.8572, 0.8572]], "relaxed_in": "r²SCAN", "starting_structure": "a guess, made by putting other elements into a known structure and scaling its cell"}, "values": {"unscreened_plasma_energy_of_free_electrons_eV": 1.79, "lowest_plasmon_eV": 22.74, "interband_onset_eV": null, "reflectance_percent": {"450 nm": 41, "550 nm": 43, "633 nm": 44, "650 nm": 43}, "permittivity_at_633_nm": {"ε1": 10, "ε2": 15}, "interband_ε2": {"0.5 eV": 23, "0.75 eV": 12, "1 eV": 26, "1.25 eV": 13, "1.5 eV": 12, "2 eV": 15, "3 eV": 10, "5 eV": 4.9}, "colour_CIELAB": {"L*": 72, "a*": 1, "b*": 2, "C*": 2}, "sunlight_absorbed_by_an_opaque_piece_percent": 57, "daylight_through_a_10_nm_film_percent": 30, "absorption_of_a_small_sphere_in_water_um2_per_um3": {"400 to 700 nm": 14, "700 to 1350 nm": 5.7}, "mean_interband_ε2_from_800_to_2500_nm": 17}, "ground_state": {"method": "r²SCAN", "program": "dft", "energy_above_hull_meV_per_atom": 40, "magnetic_order": "ferromagnetic"}, "notes_on_the_results": {"notes": ["The mean ε₁ first rises through zero at 0.29 eV, but with an ε₂ of 17 that is too damped to count as a plasmon. The lowest zero that is sharp, or has little loss, is the plasmon at 22.74 eV.", "Up to 8 eV, the mean ε₂ of the transitions between bands has local peaks of 24 at 0.5 eV, 31 at 0.9 eV and 16 at 2.1 eV. It is already over 1 at 0.3 eV, the lowest energy that is looked at, so no onset is given. A clear window, in which it stays under 1 just above the plasmon, is looked for only where the plasmon lies under 5 eV.", "Between 0.5 and 5 eV, a small sphere of it in water absorbs with its most prominent peak at 4.96 eV, where its cross-section for each volume is 77 μm² per μm³ and ε is −0.53 + 5.1i. The sphere's plasmon needs ε₁ near −3.5 and a small ε₂.", "The remaining notes are on the crystal's structure and ground state.", "The Co ions lie on a symmetry axis and, by a rough count from the net moment, may have their d level partly filled. Uniform strains that split it led to no clearly lower state, but no run started from a Jahn–Teller distortion that alternates from ion to ion. So r²SCAN could have missed a gap that needs such a distortion, or an order of the orbitals or charges."]}, "run_times": {"this_property": ["r²SCAN single point with independent-particle optics (14 atoms, 8×8×8 k-mesh, 91 empty bands, spin-polarised): 12 min on 16 vCPUs (AMD EPYC)."]}}